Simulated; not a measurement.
{"formula": "Cs2PaUS6", "space_group": "Fm-3m", "property": "refractive index and optical absorption", "method": {"name": "r²SCAN+rVV10 by independent particles, moved to HSE06's gap, without excitons, local fields, phonons or spin–orbit coupling", "program": "dft", "known_error": "We have no test on magnets, and in our tests on 54 other crystals with direct gaps over 1.2 eV, it missed the refractive index measured below the gap by 3% on average."}, "notes": ["Spin–orbit coupling, which is left out, splits a partly filled f shell, and may change the gap and this spectrum markedly.", "The onsets share the error of HSE06's gap. We have no test on such magnets, and in our tests on four magnetic dioxides of actinides HSE06 missed the measured gap by 0.3 eV on average.", "The remaining notes are on the crystal's structure and ground state.", "Few compounds of Pa have been made, so a missing competing phase is likelier than usual.", "A partly filled 5f shell has several states in r²SCAN, and a calculation can end in one that is up to 0.1 eV per atom above the lowest, with another gap and another ranking of the magnetic orders.", "The ground state's moments on uranium are the spins alone, without the orbital moments that spin–orbit coupling brings. The real moments on uranium, and their order, may be quite different, or they may vanish.", "r²SCAN puts the filled 5f levels of uranium too high and the empty ones too low, so the real gap may be much wider than r²SCAN's.", "With spin–orbit coupling a gap in r²SCAN+rVV10 is usually too narrow, so it needn't be nearer the real one than the gap without.", "r²SCAN+rVV10 can choose the wrong magnetic order, or give one to a crystal that really has none."], "caution": "Some of these results are doubtful; see the notes after them.", "structure": {"cell": {"a": 10.488}, "sites": [["Cs", "8c", 0.25, 0.25, 0.25], ["Pa", "4a", 0, 0, 0], ["U", "4b", 0.5, 0.5, 0.5], ["S", "24e", 0.2509, 0, 0]], "relaxed_in": "r²SCAN+rVV10", "starting_structure": "a calculated one from the Alexandria database"}, "values": {"refractive_index_at_long_wavelengths": 2.74, "electronic_permittivity": 7.5, "refractive_index_at_589_nm": 3.2, "abbe_number": null, "onset_of_direct_absorption_at_1_per_μm_eV": 1.63, "onset_above_band_gap_eV": 0.03, "onset_of_direct_absorption_at_10_per_μm_eV": 1.75, "direct_absorption_at_589_nm_per_μm": 18, "efficiency_of_an_ideal_solar_cell_0.5_μm_thick_by_direct_absorption_percent": 29.7}, "ground_state": {"method": "r²SCAN+rVV10", "program": "dft", "energy_above_hull_meV_per_atom": 0, "magnetic_order": "antiferromagnetic"}, "notes_on_the_results": {"notes": ["Every transition is moved up by 0.61 eV, which makes the least direct gap 1.60 eV, as in HSE06. That is also its band gap.", "The transition across r²SCAN+rVV10's least direct gap is weak: its Kane energy 2|p|²/m is 0.58 eV, as a mean over polarisations. That is summed over the 3 transitions within about 0.03 eV of the lowest. The first transition at that point whose mean Kane energy is 1 eV or more lies 0.06 eV higher.", "The polarisations' onsets lie close together: their spread, from where one reaches 1 per μm to where all do, is 0.04 eV.", "Up to 9 eV, the mean ε₂, smoothed by 0.1 eV, has peaks of 6.4 at 2.3 eV, 7.7 at 4.5 eV and 5.6 at 8.1 eV.", "Light of 589 nm lies above the direct gap, so the index there is the real part of a complex one, which we haven't tested and which can change fast with the wavelength. The mean index doesn't rise from 656 nm to 486, where it is 3.19 and 2.69, so it has no Abbe number.", "Sunlight (AM1.5G) offers 25.3 mA/cm² above the band gap of 1.60 eV, of which a film 500 nm thick on a mirror, with no reflection at its front, absorbs 24.7. With only the radiative loss of a perfect absorber with that gap, a film's efficiency would be 29.7%.", "In a magnet one shift for all transitions is crude, and those within an ion's own shell, which colour many such crystals, are missing. Its magnetic order, with its orbitals, has less symmetry than the given structure, and so adds to any difference between polarisations. Domains, or warmth, would average that part out. With Pa and uranium, spin–orbit coupling could lower the edge by anything from almost nothing to about 1.2 eV, and no value from this spectrum is corrected for that. If p, d or f levels of Pa and uranium form a band edge, spin–orbit coupling mixes them, which can brighten a weak or forbidden transition, though not one that parity forbids. r²SCAN+rVV10 misplaces the f levels of Pa and uranium, so the transitions from or to them are unreliable.", "The order of its spins splits polarisations that the given structure makes alike, so the spread of the onsets is unsure, and the birefringence may owe something to that order."]}, "run_times": {"this_property": ["HSE06 single point with band energies (20 atoms, 16 k-points, bands at 3 k-points, spin-polarised): 3.7 min on 16 vCPUs (AMD EPYC).", "HSE06 single point with band energies (20 atoms, 16 k-points, bands at 3 k-points, spin-polarised): 3.8 min on 32 vCPUs (Intel Xeon).", "PBEsol+U single point, 3 runs (20 atoms, 4 k-points, spin-polarised): 22 to 87 s each on 4 vCPUs, summing to 2.3 min.", "PBEsol+U search for the lowest filling of the orbitals (20 atoms, 4 k-points, spin-polarised, light settings): 2.7 min on 4 vCPUs (Intel Xeon).", "r²SCAN+rVV10 single point with independent-particle optics, 2 runs (20 atoms, 64 k-points, spin-polarised): 34 s (1 k-point for the optics, 80 empty bands) and 14 min (150 empty bands, k·p interpolation between the k-points) on 16 vCPUs (AMD EPYC).", "Together these used 7.1 vCPU-hours."]}}